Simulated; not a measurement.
{"conductor": "Mo (bcc)", "boundary": "Σ3 (111)[1-10] symmetric tilt boundary", "disorientation_deg": 60.0, "guest": "Ag", "series": ["The resistance that guests add to the Σ3 (111)[1-10] symmetric tilt boundary of Mo (bcc)", "The resistance that Ag adds to conductors' grain boundaries"], "method": "Landauer transmission at zero bias between two semi-infinite perfect crystals, from plane-wave PAW DFT in our DFT code, in r²SCAN, PBEsol and LAK (the meta-GGA of Lebeda, Aschebrock and Kümmel), all on one structure. The junction's potential comes from a slab of 53 atoms, with about 15 Å or more of each crystal, k-points that span 38 Å or more, a Gaussian smearing of 0.1 eV and no search for lower electronic states. Each crystal's potential comes from a bulk run of its own. The plane waves fade out smoothly around 450 eV in r²SCAN, 330 eV in PBEsol and 570 eV in LAK. The conductance per area, G, is averaged over the electrons' energies at 300 K, with the atoms at rest, and is summed over 1,630 inequivalent k-points in r²SCAN, which the program refined. With G₁ and G₂ the perfect crystals' ballistic conductances, the specific resistance is 1/G − (1/G₁ + 1/G₂)/2, a formula that takes the arriving electrons' directions to be randomised. 1 fΩ m² is 10⁻¹⁵ Ω m². Those sizes and methods are of the cell with 5.82 guests per nm². The clean boundary has the same cutoffs, in its own repeat.", "structure_found_by": "The clean boundary is flat, ordered and at 0 K. 2,861 trials on interatomic potentials, ranked by the learned potential PET-MAD, proposed its forms. r²SCAN relaxed the best in a periodic bicrystal, whose boundaries are about 14 Å apart, and this is the lowest that ended soundly, or the simplest that ties with it. It was then set between two perfect crystals at r²SCAN's lattice, which were held at the offset of that bicrystal's grains, and r²SCAN relaxed the 19 Å between them again, in a slab with about 7 Å or more of each. At 1.45 guests per nm², a learned potential proposed the guest's sites, r²SCAN relaxed 6 of them, and the lowest sound one was taken. Each denser cell starts from that site in a smaller repeat, with no new search, so it needn't be the lowest form at its coverage, and whether it would form wasn't calculated. Every cell was relaxed as a bicrystal with guests at one of its two boundaries, whose grains could part and slide, and then between perfect crystals as the clean one was. The guests are an ordered array, and not a random one. The dilute guest had no moment over 0.1 μB, so no cell has spin.", "tests": "On 15 ordered grain boundaries in 11 conductors, 25 Å of each crystal in the slab changed the resistance by at most 0.5%. Relaxing a region about 10 Å thicker around each of those boundaries changed its resistance by at most 2%. As a second code, SIESTA with TBtrans repeated 200 of our smaller ordered boundaries in PBEsol, on the same structures and by the same formula. Of those, 95 had a guest, and 183 were drawn at random. It gave no result on 2 more. Our DFT code's whole resistance differed from SIESTA's by a median 1.3%, and by at most 20%. In seven null tests, in which the guest was the host's own atom in a shaken supercell, the resistance came within 1.5% of the clean boundary's, and our margin for a real change is twice that. Without the refined run, what the guests add in the main method moved by a median 0.2% of the clean boundary's resistance, and by at most 3%, in 51 cells of 19 cases. A null test at copper's coherent twin was then 3.6% off, so without that run the margin is 7% at a boundary that reflects under a tenth.", "lab_check": "We found no usable measurement of what a known amount of an impurity adds to a boundary's resistance. On elemental metals' clean boundaries this method missed its lab check, as in earlier studies, since real polycrystals resisted up to several times as much.", "the_dilute_site": {"about": "In r²SCAN, PBEsol and RPBE, on r²SCAN's structures, scaled to each method's lattice, at a fixed length and at 0 K. A negative energy favours the boundary over the guest's lowest site in the bulk. In 20 tests, twice the area moved such an energy by about 0.04 eV on average (3 to 6% of the mean size), and by 0.2 eV at most. The lab check above isn't of these energies.", "sort": "in place of Mo", "distance_from_the_boundary's_plane_A": 0.01, "segregation_energy_eV": {"r²SCAN": -1.32, "PBEsol": -1.16, "RPBE": -1.21}}, "by_coverage": [{"guests_per_nm2": 1.45, "guests'_spacing_along_their_rows_and_between_those_A": [8.9, 7.7], "doubts": ["Some of these results are doubtful; see the notes after them."], "results": {"r²SCAN": {"specific_resistance_fOhm_m2": 0.779, "conductance_per_fOhm_m2": 0.6231, "perfect_crystal's_ballistic_conductance_per_fOhm_m2": 1.21, "percent_of_channels_reflected": 48.5, "program's_estimate_of_the_k_sum's_error_in_the_conductance_percent": 0.8}, "PBEsol": {"specific_resistance_fOhm_m2": 0.773, "conductance_per_fOhm_m2": 0.6365, "perfect_crystal's_ballistic_conductance_per_fOhm_m2": 1.25, "percent_of_channels_reflected": 49.2, "program's_estimate_of_the_k_sum's_error_in_the_conductance_percent": 0.8}, "LAK": {"specific_resistance_fOhm_m2": 0.811, "conductance_per_fOhm_m2": 0.5979, "perfect_crystal's_ballistic_conductance_per_fOhm_m2": 1.16, "percent_of_channels_reflected": 48.5, "program's_estimate_of_the_k_sum's_error_in_the_conductance_percent": 0.9}}, "clean_boundary's_specific_resistance_fOhm_m2": {"r²SCAN": 0.787, "PBEsol": 0.773, "LAK": 0.807}, "added_resistance_fOhm_m2": {"r²SCAN": -0.008, "PBEsol": 0.0, "LAK": 0.004}, "added_as_percent_of_the_clean": {"r²SCAN": -1, "PBEsol": 0, "LAK": 1}, "agreement": "The change is within our margin of 3% in every method.", "in_r²SCAN": {"guest's_neighbours_within_1.25_times_its_shortest_bonds_A": {"Mo": [2.87, 2.87, 2.9, 2.9, 2.91, 2.91, 2.91, 2.91, 3.19, 3.19, 3.2, 3.2, 3.2, 3.2]}, "widening_over_the_clean_boundary_A": 0.04, "grains'_slide_from_the_start_A": 0.27, "largest_change_in_a_distance_under_3.5_A_from_the_start_A": 0.13, "guest's_Bader_charge_e": -0.55}, "notes_on_the_results": {"doubts": ["In r²SCAN and PBEsol and LAK this cell or the clean one lacks the second, refined self-consistent run, so their difference is less sure."]}}, {"guests_per_nm2": 2.91, "guests'_spacing_along_their_rows_and_between_those_A": [4.5, 7.7], "doubts": ["Some of these results are doubtful; see the notes after them."], "results": {"r²SCAN": {"specific_resistance_fOhm_m2": 1.01, "conductance_per_fOhm_m2": 0.543, "perfect_crystal's_ballistic_conductance_per_fOhm_m2": 1.21, "percent_of_channels_reflected": 55.1, "program's_estimate_of_the_k_sum's_error_in_the_conductance_percent": 0.8}, "PBEsol": {"specific_resistance_fOhm_m2": 0.963, "conductance_per_fOhm_m2": 0.5675, "perfect_crystal's_ballistic_conductance_per_fOhm_m2": 1.25, "percent_of_channels_reflected": 54.7, "program's_estimate_of_the_k_sum's_error_in_the_conductance_percent": 0.7}, "LAK": {"specific_resistance_fOhm_m2": 1.09, "conductance_per_fOhm_m2": 0.5136, "perfect_crystal's_ballistic_conductance_per_fOhm_m2": 1.16, "percent_of_channels_reflected": 55.8, "program's_estimate_of_the_k_sum's_error_in_the_conductance_percent": 0.8}}, "clean_boundary's_specific_resistance_fOhm_m2": {"r²SCAN": 0.787, "PBEsol": 0.773, "LAK": 0.807}, "added_resistance_fOhm_m2": {"r²SCAN": 0.228, "PBEsol": 0.191, "LAK": 0.279}, "added_as_percent_of_the_clean": {"r²SCAN": 29, "PBEsol": 25, "LAK": 35}, "agreement": "All 3 methods with a value have it raise the resistance, by 25% to 35%.", "in_r²SCAN": {"guest's_neighbours_within_1.25_times_its_shortest_bonds_A": {"Mo": [2.86, 2.88, 2.88, 2.9, 2.9, 2.91, 2.92, 2.92, 3.17, 3.17, 3.19, 3.2, 3.2, 3.24]}, "widening_over_the_clean_boundary_A": 0.04, "grains'_slide_from_the_start_A": 0.23, "largest_change_in_a_distance_under_3.5_A_from_the_start_A": 0.13, "guest's_Bader_charge_e": -0.56}, "notes_on_the_results": {"doubts": ["In r²SCAN and PBEsol and LAK this cell or the clean one lacks the second, refined self-consistent run, so their difference is less sure."]}}, {"guests_per_nm2": 5.82, "guests'_spacing_along_their_rows_and_between_those_A": [4.5, 3.9], "doubts": ["Some of these results are doubtful; see the notes after them."], "results": {"r²SCAN": {"specific_resistance_fOhm_m2": 1.34, "conductance_per_fOhm_m2": 0.4621, "perfect_crystal's_ballistic_conductance_per_fOhm_m2": 1.21, "percent_of_channels_reflected": 61.9, "program's_estimate_of_the_k_sum's_error_in_the_conductance_percent": 0.7}, "PBEsol": {"specific_resistance_fOhm_m2": 1.31, "conductance_per_fOhm_m2": 0.4733, "perfect_crystal's_ballistic_conductance_per_fOhm_m2": 1.25, "percent_of_channels_reflected": 62.2, "program's_estimate_of_the_k_sum's_error_in_the_conductance_percent": 0.6}, "LAK": {"specific_resistance_fOhm_m2": 1.43, "conductance_per_fOhm_m2": 0.4372, "perfect_crystal's_ballistic_conductance_per_fOhm_m2": 1.16, "percent_of_channels_reflected": 62.3, "program's_estimate_of_the_k_sum's_error_in_the_conductance_percent": 0.7}}, "clean_boundary's_specific_resistance_fOhm_m2": {"r²SCAN": 0.787, "PBEsol": 0.773, "LAK": 0.807}, "added_resistance_fOhm_m2": {"r²SCAN": 0.553, "PBEsol": 0.541, "LAK": 0.619}, "added_as_percent_of_the_clean": {"r²SCAN": 70, "PBEsol": 70, "LAK": 77}, "agreement": "All 3 methods with a value have it raise the resistance, by 70% to 77%.", "in_r²SCAN": {"guest's_neighbours_within_1.25_times_its_shortest_bonds_A": {"Mo": [2.9, 2.9, 2.9, 2.9, 2.9, 2.9, 2.9, 2.9, 3.2, 3.2, 3.2, 3.2, 3.2, 3.2]}, "widening_over_the_clean_boundary_A": 0.08, "grains'_slide_from_the_start_A": 0.29, "largest_change_in_a_distance_under_3.5_A_from_the_start_A": 0.13, "guest's_Bader_charge_e": -0.58}, "notes_on_the_results": {"doubts": ["In r²SCAN and PBEsol and LAK this cell or the clean one lacks the second, refined self-consistent run, so their difference is less sure."]}}], "the_boundary": {"about": "In r²SCAN, for the clean boundary in the periodic bicrystal. A bond joins atoms within 3.8 Å. An atom is disturbed if its neighbours lie, as a root mean square, over a tenth of the shortest bond from their places in either grain.", "lattice_constants_A": [3.151, 3.151, 3.151], "energy_J_m2": 2.026, "excess_volume_A3_per_A2": 0.26, "repeat's_area_A2": 17.2, "the_boundary's_plane_is": "no mirror or glide plane", "disturbed_atoms_per_nm2": 29.1, "net_bonds_missing_per_nm2": 23.3, "shortest_distances_A": {"bicrystal": {"Mo–Mo": 2.44}, "bulk": {"Mo–Mo": 2.73}}}, "structure_at_5.82_guests_per_nm2": {"guest's_place_among_the_atoms_between_counted_from_0": 10, "repeat_in_the_plane_A": [[4.4559, 0.0, 0.0], [2.2279, 3.8589, 0.0]], "lower_crystal": {"fills_the_heights_below_A": 4.231, "vectors_A": [[2.2279, -3.8589, 0.0], [4.4559, 0.0, 0.0], [2.2279, -1.2863, 0.9096]], "atoms_A": [["Mo", 1.093, 0.633, 6.505]]}, "atoms_between_A": [["Mo", 5.549, 3.206, 4.692], ["Mo", 3.321, 1.919, 5.589], ["Mo", 1.093, 0.633, 6.494], ["Mo", 5.548, 3.205, 7.412], ["Mo", 3.32, 1.919, 8.314], ["Mo", 1.093, 0.633, 9.248], ["Mo", 5.548, 3.205, 10.136], ["Mo", 3.32, 1.919, 11.057], ["Mo", 1.092, 0.632, 12.053], ["Mo", 5.548, 3.205, 12.61], ["Ag", 3.322, 1.917, 13.954], ["Mo", 5.551, 3.202, 15.299], ["Mo", 1.095, 0.63, 15.856], ["Mo", 3.323, 1.916, 16.852], ["Mo", 5.551, 3.202, 17.772], ["Mo", 1.096, 0.63, 18.661], ["Mo", 3.323, 1.916, 19.595], ["Mo", 5.551, 3.202, 20.496], ["Mo", 1.096, 0.629, 21.414], ["Mo", 3.324, 1.916, 22.319], ["Mo", 5.552, 3.202, 23.217]], "upper_crystal": {"fills_the_heights_above_A": 23.677, "vectors_A": [[-2.2279, 3.8589, 0.0], [-4.4559, 0.0, 0.0], [-2.2279, 1.2863, 0.9096]], "atoms_A": [["Mo", 5.552, 3.202, 20.494]]}}, "run_times": ["r²SCAN relaxation between two leads, in our DFT code, 2 runs (37 atoms): 53 to 442 s each on 16 vCPUs (AMD EPYC, Intel Xeon).", "r²SCAN relaxation of a bicrystal and its third vector, in our DFT code (120 atoms): 407 s on 32 vCPUs (Intel Xeon).", "r²SCAN relaxation of a bicrystal and its third vector, in our DFT code (120 atoms): 15 s on one H200.", "r²SCAN relaxation between two leads, in our DFT code, 2 runs (74 to 148 atoms): 201 to 265 s each on 32 vCPUs (AMD EPYC, Intel Xeon).", "r²SCAN transmission in our DFT code (212 atoms): 10,003 s on 32 vCPUs (AMD EPYC 9755).", "PBEsol transmission in our DFT code (212 atoms): 4,944 s on 32 vCPUs (AMD EPYC).", "LAK transmission in our DFT code (212 atoms): 25,000 s on 32 vCPUs (Intel Xeon).", "r²SCAN transmission in our DFT code, 2 runs (53 atoms): 721 to 1,115 s each on 16 vCPUs (AMD EPYC).", "PBEsol transmission in our DFT code, 2 runs (53 atoms): 759 to 798 s each on 16 vCPUs (AMD EPYC).", "LAK transmission in our DFT code, 2 runs (53 atoms): 1,385 to 1,828 s each on 16 vCPUs (AMD EPYC).", "r²SCAN relaxation of a bicrystal and its third vector, in our DFT code, 4 runs (30 to 60 atoms): 35 to 165 s each on 16 vCPUs (AMD EPYC).", "r²SCAN transmission in our DFT code (106 atoms): 155 s on one H100.", "PBEsol transmission in our DFT code (106 atoms): 138 s on one H100.", "LAK transmission in our DFT code (106 atoms): 156 s on one H100."]}